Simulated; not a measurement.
{"property": "migration barrier of a dopant or an impurity", "host": "Nb", "host_structure": "bcc", "guest": "Cu", "defect": "Cu on a site of Nb, paired with a vacancy of Nb", "definition": "The highest point of the lowest path that was found on which the guest can travel without end in at least one direction, counted from the defect's lowest form (a form is a relaxed local minimum). As for diffusion in equilibrium, the path needn't pass through that form, though a guest that starts there has to get out of it first. Only paths on which the vacancy stays within 4.7 Å of the guest's site count, so the path has any way that the vacancy needs round the guest as well as their exchange. It leaves out the energy to form the vacancy.", "method": "Plane-wave PAW DFT in our DFT code, on the host's r²SCAN lattice, with the supercell fixed and all atoms free. Forms were relaxed from many starts and joined by climbing-image elastic bands, in r²SCAN at 420 eV, in 128 sites with 2×2×2 k-points. In all it took 8 relaxations and 9 bands in r²SCAN. r²SCAN's barrier is from single points on the deciding structures, at 520 eV with 4×4×4 k-points. It has no spin polarisation. There is no zero-point, thermal, spin–orbit or added dispersion term.", "known_errors": "r²SCAN missed 10 measured activation energies of solutes in Cu and Al by 0.23 eV on average (at worst 0.56 too low). No other host was checked. The search can miss a lower form or path. A second one, with other random starts and twice the effort, moved 3 of 97 barriers by over 0.1 eV. VASP, on the same structures, came within 0.02 eV of 18 r²SCAN barriers of closed-shell defects in hosts with a gap, on average, and 0.11 at worst.", "migration_barrier_eV": {"r2SCAN": 1.05}, "r2SCAN_barrier_is_for_travel": "in all three dimensions", "highest_hop_in_which_the_guest_moves": {"top_over_the_lowest_form_eV": {"r2SCAN": 1.05}, "top_over_its_own_lower_end_in_r2SCAN_as_relaxed_eV": 0.8}, "diffusion_by_thermal_vacancies": {"about": "The activation energy is the formation energy, less the binding (positive if they attract), plus the migration barrier, all in r²SCAN.", "r2SCAN_vacancy_formation_eV": 2.82, "r2SCAN_binding_of_the_lowest_pair_eV": 0.34, "r2SCAN_activation_energy_eV": 3.53}, "directions": {"about": "These are r²SCAN's as relaxed, and those by extent count from form A. Directions and planes are in the conventional cell, and stand for their equivalents, which together may span more dimensions than one path does. All but the lowest had a lighter search, and so are upper bounds.", "r2SCAN_barriers_by_extent_of_travel_eV": {"in all three dimensions": 1.07}}, "path": {"about": "Structures and energies here are r²SCAN's as relaxed, before the final single points, and energies count from form A. A letter stands for all of a form's copies by symmetry, and a hop may be taken either way. Up to five of the lowest forms are listed, with those on the path. Other atoms than those named may lie well off their sites.", "forms": {"A": {"r2SCAN_energy_eV": 0.0, "is": "Cu on a site of Nb, with a site of Nb empty 3.3 Å from its own. Nearest to the guest are 8 Nb at 2.80 to 2.82 Å and 5 Nb at 3.18 to 3.25 Å."}, "B": {"r2SCAN_energy_eV": 0.27, "is": "Cu on a site of Nb, with a site of Nb empty 2.9 Å from its own. Nearest to the guest are 7 Nb at 2.80 to 2.86 Å and 6 Nb at 3.16 to 3.28 Å."}, "C": {"r2SCAN_energy_eV": 0.39, "is": "Cu on a site of Nb, with a site of Nb empty 4.7 Å from its own. Nearest to the guest are 8 Nb at 2.82 to 2.88 Å and 6 Nb at 3.24 to 3.33 Å."}}, "hops": [{"hop": 1, "between": ["B", "A"], "largest_moves": "Nb by 2.4 Å", "r2SCAN_energies_along_it_eV": [0.27, 0.32, 0.5, 0.62, 0.36, 0.04, 0.0]}, {"hop": 2, "between": ["B", "B"], "largest_moves": "Cu by 2.9 Å", "r2SCAN_energies_along_it_eV": [0.27, 0.38, 0.79, 1.07, 0.94, 0.62, 0.33, 0.27], "is_the_highest": true}], "a_sequence_of_hops_that_repeats": [1, 2, 1], "at_the_highest_saddle": "Nearest to the guest are 6 Nb at 2.77 Å and at least 6 Nb at 3.43 Å."}, "r2SCAN_as_relaxed_by_sites_in_the_supercell_eV": {"128": 1.07}, "structures": {"about": "The cells are the host's r²SCAN ones. The atoms are those within 4.5 Å of the guest, in Å from it, as r²SCAN relaxed them. The saddle needn't lie beside the lowest form.", "space_group": "Im-3m (229)", "conventional_cell_ang": [[3.303, 0.0, 0.0], [0.0, 3.303, 0.0], [0.0, 0.0, 3.303]], "supercell_ang": [[0.0, 13.213, 0.0], [13.213, 0.0, 0.0], [0.0, 0.0, -13.213]], "lowest_form": ["Cu 0.00 0.00 0.00", "Nb -1.54 -1.65 -1.65", "Nb -1.54 -1.65 1.66", "Nb -1.54 1.65 1.65", "Nb -1.54 1.65 -1.65", "Nb 1.80 1.53 1.53", "Nb 1.80 1.53 -1.54", "Nb 1.80 -1.53 -1.53", "Nb 1.81 -1.53 1.53", "Nb -3.18 0.00 0.00", "Nb 0.09 3.25 0.00", "Nb 0.09 0.00 3.25", "Nb 0.10 -3.25 0.00", "Nb 0.09 0.00 -3.25"], "highest_saddle": ["Cu 0.00 0.00 0.00", "Nb 2.53 -0.79 0.79", "Nb -2.53 0.79 -0.79", "Nb 0.79 -2.53 -0.79", "Nb -0.79 -0.79 -2.53", "Nb -0.79 2.53 0.79", "Nb 0.79 0.79 2.53", "Nb 0.81 -2.36 2.36", "Nb -0.81 2.36 -2.36", "Nb 2.36 -0.81 -2.36", "Nb 2.36 2.36 0.81", "Nb -2.36 0.81 2.36", "Nb -2.36 -2.36 -0.81", "Nb -2.34 -2.34 2.34", "Nb 2.34 2.34 -2.34", "Nb -0.78 -4.16 0.78", "Nb 4.16 0.78 -0.78", "Nb 0.78 0.78 -4.16", "Nb -0.78 -0.78 4.16", "Nb 0.78 4.16 -0.78", "Nb -4.16 -0.78 0.78"]}, "warnings_in_any_run_including_those_set_aside": {"cutoff_below_recommended": "The cutoff of 420 eV is below the recommended 500 eV."}, "run_times": ["a stretch of the search, which is many r²SCAN relaxations and elastic bands, in our DFT code (127 atoms): 6,503 s on 32 vCPUs (AMD EPYC).", "r²SCAN single point, at the higher cutoff and on the finer mesh, in our DFT code, 3 runs (127 atoms): 505 to 659 s each on 16 vCPUs (AMD EPYC).", "r²SCAN relaxation and single point of a cell without the pair, in our DFT code, 3 runs (127 to 128 atoms): 572 to 763 s each on 16 vCPUs (AMD EPYC)."]}